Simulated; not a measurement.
{"formula": "Rb2Pb2TeO6", "space_group": "C2/m", "property": "relaxed structure and formation energy", "method": {"name": "r²SCAN", "program": "dft", "known_error": "On oxides and halides in our tests, it missed measured formation enthalpies by 0.07 eV per atom and volumes by 1% on average. Its competing phases and elements may have used any of our builds. Put on one zero, their energies agreed within 0.13 meV per atom in nine of ten, but about one magnetic run in fifty ended in another state."}, "notes": ["A learned potential took the relaxation's first steps, and DFT finished it. No distortion of lower symmetry was looked for, except any that an order of spins or orbitals brings, so the crystal may be unstable against one.", "The values with spin–orbit coupling rest on a further run, with no atom moved. All the others leave it out. In our tests on four compounds of Pb, formation energies lay 0.12 eV per atom below measured enthalpies on average without the coupling, and 0.03 below with it.", "The hull is built from a list of measured and predicted phases of these elements, in the same method. Most of those were relaxed by a learned potential and then loosely by DFT, which in a few left the potential's cell as it was.", "Without spin–orbit coupling, which lowers free atoms of Tl, Pb, Bi and Po, the cohesive energy is too high.", "A label such as O1 counts that element's sites, in the structure's order.", "The formation energy is relative to bcc Rb, fcc Pb, trigonal Te and O₂ molecules.", "Our list of phases has no other structure of this formula, so none was compared.", "The gap in r²SCAN is typically 20 to 30% too narrow, by our tests.", "With spin–orbit coupling a gap in r²SCAN is usually too narrow, so it needn't be nearer the real one than the gap without."], "values": {"formation_energy_eV_per_atom": -1.354, "energy_above_hull_meV_per_atom": 66, "cohesive_energy_eV_per_atom": 3.76, "band_gap_eV": 1.92, "gap_is_direct": true, "least_direct_gap_eV": 1.92, "density_g_per_cm3": 6.27, "volume_Å3_per_atom": 19.47, "magnetic_order": "none", "formation_energy_with_spin_orbit_eV_per_atom": -1.295, "band_gap_with_spin_orbit_eV": 1.76, "least_direct_gap_with_spin_orbit_eV": 1.76, "dimensions_of_bonding": 3, "is_polar": false, "nearest_neighbours_Å": {"Te–O": 1.91, "Pb–O": 2.38, "Rb–O": 2.78}, "neighbours": {"Rb": "6 O (2 at 2.78, 2 at 2.95 and 2 at 3.09 Å)", "Pb": "6 O (2 at 2.38, 2 at 2.65 and 2 at 2.73 Å)", "Te": "6 O (2 at 1.91 and 4 at 1.98 Å) [TeO₆ octahedron]", "O1": "1 Te at 1.91 Å, 2 Pb at 2.73 Å and 2 Rb at 2.78 Å", "O2": "1 Te at 1.98 Å, 2 Pb at 2.38 and 2.65 Å and 2 Rb at 2.95 and 3.09 Å"}, "shortest_distances_of_other_pairs_Å": {"Pb–Pb": 3.29, "Rb–Rb": 3.53, "Rb–Pb": 3.73}, "lowest_mixture_of_other_formulas": [{"formula": "Rb2TeO4", "space_group": "P4_122", "share_of_atoms": 0.636, "formation_energy_eV_per_atom": -1.517, "structure_is_by_analogy": true}, {"formula": "PbO", "space_group": "P4/nmm", "share_of_atoms": 0.364, "formation_energy_eV_per_atom": -1.248, "structure_is_from": "the Materials Project"}], "energy_above_that_mixture_meV_per_atom": 66}, "structure": {"cell": {"a": 6.571, "b": 10.051, "c": 6.825, "beta": 108.14}, "sites": [["Rb", "4g", 0, 0.1854, 0], ["Pb", "4h", 0, 0.3362, 0.5], ["Te", "2c", 0, 0, 0.5], ["O", "4i", 0.1642, 0, 0.3126], ["O", "8j", 0.1856, 0.1425, 0.6636]], "relaxed_in": "r²SCAN", "before_relaxation": {"source": "a calculated one from the Alexandria database", "space_group": "C2/m", "cell": {"a": 6.6, "b": 10.222, "c": 6.918, "beta": 107.74}, "sites": [["Rb", "4g", 0, 0.1814, 0], ["Pb", "4h", 0, 0.3361, 0.5], ["Te", "2c", 0, 0, 0.5], ["O", "4i", 0.1706, 0, 0.3146], ["O", "8j", 0.1853, 0.1416, 0.6648]]}}, "notes_on_the_results": {"notes": ["Through its 6 O, Pb shares edges with 3 Pb and 3 Te. Through its 6 O, Te shares edges with 6 Pb. That count leaves out Rb.", "No moments survive from a start with parallel spins.", "The band gap is direct, at the zone-boundary point k = (0, 0, 0.5). Here k is in the reciprocal axes of the conventional cell."]}, "run_times": {"relaxation_and_ground_state": ["The learned potential PET-MAD, first guess at the structure, which DFT may not use (11 atoms): 10 s on 4 vCPUs (AMD EPYC).", "r²SCAN single point, 3 runs (11 atoms): from 4 s (30 k-points) to 11 s (180 k-points) on 4 vCPUs (AMD EPYC), summing to 22 s.", "r²SCAN relaxation (11 atoms, 45 k-points, 6 steps): 9 s on 4 vCPUs (AMD EPYC).", "r²SCAN single point with band energies (11 atoms, 45 k-points, bands at 119 k-points): 12 s on 16 vCPUs (Intel Xeon).", "r²SCAN single point with band energies (11 atoms, 45 k-points, bands at 5 k-points): 6 s on 4 vCPUs (AMD EPYC).", "r²SCAN+SOC single point with band energies, 2 runs (11 atoms, 30 k-points): 4 s (bands at 12 k-points) and 26 s (with a search for the band edges over many further k-points) on 16 vCPUs.", "Together these used 14 vCPU-minutes."]}}